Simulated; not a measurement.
{"formula": "NbRh3", "space_group": "Pm-3m", "property": "the elastic constants, and the bulk, shear and Young's moduli", "method": {"name": "small strains, starting from the crystal as relaxed in LAK", "program": "VASP 6.6.1", "run_in": "LAK", "as_run": ["VASP strained the relaxed crystal, in LAK."], "in_general": "The cell is strained slightly along each independent direction, its atoms are relaxed, and the elastic constants are read from the stresses, in the ground state's own method and magnetic order. The moduli are Hill's means for a dense polycrystal at 0 K. They say how a perfect crystal gives at first, and nothing of when it yields or breaks. Our DFT code, VASP or ABINIT gives the forces and stresses, and our own scripts fit the constants to them. Outside our DFT code they also relax the atoms, and they correct VASP's stress for its cutoff."}, "notes": ["VASP strained the relaxed crystal, in LAK."], "values": {"bulk_modulus_in_GPa": 233, "shear_modulus_in_GPa": 138, "Young's_modulus_in_GPa": 346}, "structure": {"cell": {"a": 3.924}, "sites": [["Nb", "1a", 0, 0, 0], ["Rh", "3c", 0, 0.5, 0.5]], "relaxed_in": "LAK", "starting_structure": "a measured one from the Crystallography Open Database"}, "notes_on_the_results": {"notes": ["Elastic constants in GPa (atoms relaxed under strains of about 2%): C₁₁ = 369, C₁₂ = 165, C₄₄ = 169.", "A polycrystal, by Hill's mean: bulk modulus 233 GPa, shear modulus 138 GPa, Young's modulus 346 GPa, Poisson's ratio 0.25."]}, "run_times": {"this_calculation": ["The learned potential PET-OMat, finite-difference Hessian to precondition DFT's relaxation, 2 runs (4 atoms): 1 s each on 4 vCPUs (AMD EPYC).", "VASP, LAK relaxation in a fixed cell for the elastic constants, 2 runs (4 atoms, 19×19×19 k-mesh, 1 step): 6.6 to 6.9 min each on 32 vCPUs (AMD EPYC).", "Together these used 7.2 vCPU-hours."]}}